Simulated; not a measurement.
{"formula": "SrGa2Sn2", "space_group": "I4/mmm", "property": "electric field gradients and quadrupole couplings", "method": {"name": "r²SCAN", "program": "dft", "known_error": "In our tests on 74 crystals, 83 quadrupole couplings of various elements lay typically 10% from the measured ones, and within 25% four times in five, though small ones can be far off."}, "notes": ["The gradients are for atoms at rest. Vzz is the tensor's principal value of largest size. A coupling is the size of eQVzz/h, for the isotope's tabulated quadrupole moment Q (Stone, IAEA, INDC(NDS)-0833, 2021).", "Spin–orbit coupling is left out, which can move the gradients at and beside Sn. In our tests it moved some heavy elements' by next to nothing, and Bi's in Bi₂Se₃ by over half.", "The remaining notes are on the crystal's structure and ground state.", "r²SCAN puts grey tin, the reference for Sn, about 0.1 eV per atom too far below white tin, the metal (against the real difference in Mehl et al., arXiv:2010.07168). So a metal's formation energy can be about 0.1 eV too high for each Sn atom, as our fit to measured intermetallics also finds, with a wide scatter. That changes its energy above the hull only where elemental Sn is a competing phase."], "caution": "Some of these results are doubtful; see the notes after them.", "structure": {"cell": {"a": 5.026, "c": 10.267}, "sites": [["Sr", "2a", 0, 0, 0], ["Ga", "4e", 0, 0, 0.3787], ["Sn", "4d", 0, 0.5, 0.25]], "relaxed_in": "r²SCAN", "starting_structure": "a calculated one from the Alexandria database"}, "values": {"sites": {"Sr": {"Vzz_1e21_V_per_m2": -1.25, "asymmetry": 0.0, "isotope": "87Sr", "quadrupole_coupling_size_MHz": 9.23, "highest_NQR_line_MHz": 1.54}, "Ga": {"Vzz_1e21_V_per_m2": -5.51, "asymmetry": 0.0, "Vzz_axis": "along c (towards a neighbouring Ga)", "isotope": "69Ga", "quadrupole_coupling_size_MHz": 22.8, "highest_NQR_line_MHz": 11.4}, "Sn": {"Vzz_1e21_V_per_m2": -16.9, "asymmetry": 0.0}}}, "ground_state": {"method": "r²SCAN", "program": "dft", "energy_above_hull_meV_per_atom": 83, "magnetic_order": "none"}, "notes_on_the_results": {"notes": ["By Löwdin's projections, Ga's p orbital along the axis of Vzz holds 0.79 electrons, and the two across it 0.70 each on average. These counts move charge from anions to cations, so they compare only between sites with like neighbours, and to about 0.03 electron. In our tests an imbalance of under 0.2 electron followed the gradient poorly.", "At Sr and Sn, a coarser mesh of k-points may change the gradient by up to a quarter, or by 0.04 × 10²¹ V/m² where it is small."]}, "run_times": {"this_property": ["r²SCAN single point with electric field gradients, 2 runs (5 atoms): 12 s (1,600 k-points) and 22 s (3,200 k-points) on 4 vCPUs (AMD EPYC).", "r²SCAN single point (5 atoms, 800 k-points): 12 s on 4 vCPUs (AMD EPYC).", "Together these used 3.1 vCPU-minutes."]}}